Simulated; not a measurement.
{"fragment": "TiF4", "formula": "TiF4", "covered_by": "F*, 21 in the cell, or 15.0 a nm²", "face": "Al₃Ti(110)", "about": "Part of a network of reactions for the thermal atomic layer deposition of Al3Ti on itself. The slab was cut from the crystal at rev-vdW-DF2's lattice (a = 3.833, c = 8.610 Å), and is 8.1 Å thick, with its lowest 57% of atoms held and Al outermost. In rev-vdW-DF2 it had the lowest surface energy of 23 endings of 9 low-index faces that aren't polar, each in its smallest cell, at chemical potentials midway between those of the film's equilibria with its two neighbouring solids. In rev-vdW-DF2's tests of this slab with Cl, CO and an adatom, a finer k-mesh than the energies' moved an energy of adsorption by up to 0.03 eV (1.9%), a wider cell (where the site was the same) by 0.007 eV (0.5%), and more held layers by 0.07 eV (4.5%), where the percentages are of those energies' mean size.", "method": "Plane-wave PAW DFT in our DFT code. rev-vdW-DF2 made the structures and vibrations, from starts that learned potentials proposed, and r²SCAN+rVV10, optB88-vdW and RPBE are single points on those structures. optB88-vdW is close kin to rev-vdW-DF2, so their agreement shows little. RPBE has no dispersion, so it binds large fragments too weakly, to the slab and to each other. A star marks what is adsorbed. Energies are electronic, with no zero-point energy unless they say so. PET-MAD ran with D3 dispersion. The slab is Al66Ti18, with its lowest 48 atoms held, in a cell of 1.40 nm² by 27.5 Å, with a dipole correction. Its k-mesh is 2×2 shifted for structures and 3×3 shifted for energies, which are extrapolated from a Gaussian smearing of 0.2 eV. Each energy had a search for lower electronic states. rev-vdW-DF2's also tested for a magnet, and the other methods have spin only where it found one. In a bond or a structure the slab's atoms are marked (s) and the layer's (l), and z is from the slab's highest atom under the layer alone. Atoms count as bonded within 1.22 times the sum of their covalent radii plus 0.1 Å, and hollows of different stacking aren't told apart. Wavenumbers are with the slab held still, so by the reduced mass the stretch of a bond to one of its atoms is too low, by up to about half where that atom is much the lighter. The layer is held still too, so the stretch of a heavy atom's bond to one of its light atoms can be several times too low. The layer's copies are spectators, and whatever the equation names is added to them. Every structure has that same count, which stay whole on the slab but are arranged anew, and its energy is taken against the layer alone, as its own search arranged it, which needn't be the lowest way. What is added can squeeze the spectators into the rest of a small cell, which can cost more than on a wide face at this coverage. Only a metal atom that is added, bare or in a complex, may bond to spectators, and not if one of its ligands is their like. Any other bond to one counts as another species, and so as another step. Whether such a layer would form, or last at a process's temperature, isn't tested here.", "the_layer_alone_in_rev-vdW-DF2": {"copies_by_their_bonds": {"F to 2 Al": 16, "F to 1 Al and 1 Ti": 4, "F to 2 Al and 1 Ti": 1}, "it_rebuilds_the_face": "It moves atoms of the slab by up to about 1.3 Å."}, "known_errors": ["Against 9 binding energies of H, O and small molecules on Ru, Rh and Ir, derived from measurements, the mean absolute error was 0.33 eV (29% of the mean size) in rev-vdW-DF2, 0.49 (43%) in r²SCAN+rVV10, 0.33 (29%) in optB88-vdW and 0.29 (25%) in RPBE. In rev-vdW-DF2, all of them were too strong. RPBE's error is mostly that of NH₃ and two alkanes, which it binds too weakly or not at all. In rev-vdW-DF2, 7 differences between them of over 0.2 eV (0.61 on average) were 25% off, and 100% had the right sign. So rev-vdW-DF2 missed our pass mark (0.2 eV and 25%, with differences under 50% off and 85% right in sign). Trends between faces are barely tested. No measured case had a halogen, a precursor or a large ligand, or was on Mo or a compound.", "In all 26 whole reactions that were checked against tabulated enthalpies (of metal halides, carbonyls and RuO₄), all four methods put the way from the gaseous precursor to the film too far uphill, by a mean 1.6 to 1.9 eV a molecule (47% to 57% of the mean size). Their spread doesn't show this error, and how it's shared among the steps is unknown.", "That check is of clean faces. Among spectators only two values were checked, water's binding among O on Ru and CO's barrier to burning among O on Rh (with 0.44 of a layer, against the measured 0.5), and the mean absolute error was 0.18 eV (20% of the mean size) in rev-vdW-DF2, 0.33 (37%) in r²SCAN+rVV10, 0.18 (21%) in optB88-vdW and 0.27 (30%) in RPBE. These are too few for a pass.", "A lower arrangement may exist. A fragment that is no step's reactant has seldom had such a start.", "Of 161 random states and tops on covered faces, a search twice as long from another seed found one lower by over 0.1 eV for 29 (18%), by 1.12 eV at most, and only a higher one for 25. It found one for 1 of the 2 that had none.", "In 14 random cases with no spin in the narrower cells, VASP's r²SCAN+rVV10 gave the saddles' heights over their two ends within 0.008 eV of this program's on average (1.0% of their mean size), and 0.04 eV at worst."], "search": "The learned potential PET-MAD relaxed 112 starts, and then 96 changes to the lowest. The starts brought the free molecule down onto the layer or into a hole in it, or took its poses from the clean face, so a lower form may lie behind a barrier. Some were set aside, as it bonded to a spectator (47 starts); one of the slab's atoms left its site (25 starts). Another learned potential relaxed the lowest again. DFT relaxed 5 of the proposed structures.", "reaction": "TiF4(g) → TiF4*", "its_energy_eV": {"covered": {"rev-vdW-DF2": -0.32, "r²SCAN+rVV10": -0.47, "optB88-vdW": -0.47, "RPBE": 0.18, "range": "0.65 eV, 181% of their mean size (0.15 eV without RPBE)", "signs": "differ, but only by RPBE's"}, "clean": {"rev-vdW-DF2": -2.34, "r²SCAN+rVV10": -2.68, "optB88-vdW": -2.48, "RPBE": -1.24}}, "rise_from_the_clean_face_eV": {"rev-vdW-DF2": 2.01, "r²SCAN+rVV10": 2.21, "optB88-vdW": 2.01, "RPBE": 1.42, "range": "0.79 eV, 41% of their mean size (0.20 eV without RPBE)", "signs": "agree"}, "in_rev-vdW-DF2": {"bonded": "it lies clear of the slab", "bonded_on_the_clean_face": "Ti to 4 Al and 1 Ti; F to 1 Al (×4)", "bonds_to_the_slab_Å": "none, and the nearest contact is 3.68 Å", "own_bonds_Å": {"Ti1–F2": 1.77, "Ti1–F3": 1.76, "Ti1–F4": 1.76, "Ti1–F5": 1.77}, "bader_charge_e": -0.02, "bader_charges_e": {"Ti1": 2.34, "F2": -0.6, "F3": -0.58, "F4": -0.58, "F5": -0.6}, "work_function_eV": {"the_layer_alone": 4.83, "with_it": 5.02}, "wavenumbers_cm-1": "20 32 39 53 74 85 189 191 206 219 222 671 756 758 766", "to_the_nearest_spectators_Å": ["Ti1–F(l) 2.70", "F5–F(l) 2.80", "F2–F(l) 2.88"], "structure_Å": "Ti1 0.00 0.00 3.22; F2 1.56 -0.43 2.51; F3 -0.01 -0.75 4.81; F4 -0.15 1.73 3.52; F5 -1.39 -0.68 2.37; F(l) 0.06 1.15 0.77; F(l) -3.84 -0.73 1.02; F(l) 4.07 -0.61 1.10"}, "notes": ["TiF4* is bound differently on the clean face (Ti to 4 Al and 1 Ti; F to 1 Al (×4)), so the two faces' values are of unlike states."], "doubts": ["Some of these results are doubtful; see the notes after them."], "notes_on_the_results": {"doubts": ["TiF4*, with the layer, moves an atom of the slab by about 1.28 Å, so it doesn't simply lie on the face as that was cut.", "In rev-vdW-DF2 1 of 5 starts of TiF4* didn't stay as they were. The lowest of those moved an atom of the surface by 1.9 Å, 1.52 eV above the given state."]}, "run_times": ["a search for a fragment's layers with the learned potential PET-MAD (114 atoms): 4,804 s on 16 vCPUs (AMD EPYC).", "anneals by molecular dynamics, and relaxations with a learned potential, and not DFT (105 atoms): 137 s on one shared H100.", "relaxations with a learned potential, and not DFT, 2 runs (105 to 110 atoms): 3 s each on one shared H100.", "rev-vdW-DF2 relaxation of a slab in our DFT code, 9 runs (105 to 110 atoms): 86 to 758 s each on 16 vCPUs (AMD EPYC, Intel Xeon).", "rev-vdW-DF2 single point on a slab in our DFT code, with a search for lower electronic states, 5 runs (105 to 110 atoms): 20 to 433 s each on 16 vCPUs (AMD EPYC, Intel Xeon).", "a search for a fragment's poses with the learned potential PET-MAD (89 atoms): 712 s on 16 vCPUs (Intel Xeon).", "a search for a fragment's poses among spectators with the learned potential PET-MAD (110 atoms): 1,432 s on 16 vCPUs (Intel Xeon).", "r²SCAN+rVV10 single point on a slab in our DFT code, with a search for lower electronic states, 3 runs (105 to 110 atoms): 124 to 234 s each on 16 vCPUs (AMD EPYC, Intel Xeon).", "optB88-vdW single point on a slab in our DFT code, with a search for lower electronic states, 3 runs (105 to 110 atoms): 43 to 90 s each on 16 vCPUs (AMD EPYC, Intel Xeon).", "RPBE single point on a slab in our DFT code, with a search for lower electronic states, 3 runs (105 to 110 atoms): 45 to 122 s each on 16 vCPUs (AMD EPYC, Intel Xeon).", "rev-vdW-DF2 force constants of an adsorbate by finite differences in our DFT code (110 atoms): 460 s on 16 vCPUs (AMD EPYC).", "rev-vdW-DF2 relaxation with a molecule's height held in our DFT code, with the learned potential PET-MAD choosing the steps (110 atoms): 432 s on 16 vCPUs (AMD EPYC)."]}